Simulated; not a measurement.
{"material": "Au(001) on CoSi(110) (FeSi structure)", "family": "metal films on silicides and a germanide", "design": {"metal": "Au(001)", "substrate": "CoSi(110)"}, "interface": "Au(001) on CoSi(110) (FeSi structure)", "metal_structure": "fcc", "model": "A clean film on a clean face, at 0 K. It is strained to a common cell with at least six of its atoms to a layer, and never to a smaller one or a multiple of that, even where the two lattices match, so it usually meets the face at many different sites. The work of adhesion is the work to part them, or twice the metal's surface energy if that is less. The contact angle follows from it by the Young–Dupré equation.", "method": "r²SCAN+rVV10 with PAW at 450 eV, in the DFT code. The learned potential PET-MAD searched for the face's reconstruction and the film's placing, and DFT relaxed the lowest that it found, with the ceramic's lower half held and the film's outer layers rigid. There is no dipole correction. Each material's crystal and surface energy, and an insulator's band edges, were calculated once beforehand, and aren't among this design's timed runs.", "check_against_measurements": {"summary": "No measurement of wetting was found for these crystals, so the values are unchecked. On insulating oxides and halides, the same method's changes were 0.73 J/m² off, against 0.84 for predicting none.", "properties": {}}, "work_of_adhesion_J_per_m2": 2.54, "work_to_part_J_per_m2": 2.54, "work_to_part_before_sides_relax_J_per_m2": 2.9, "work_to_part_by_PET_MAD_J_per_m2": 2.04, "contact_angle_degrees": 34, "metal_surface_energy_J_per_m2": 1.39, "ceramic_surface_energy_mean_of_both_faces_J_per_m2": 2.45, "first_layer_above_highest_ceramic_atom_angstrom": 1.63, "first_layer_to_nearest_ceramic_atom": {"Au–Si": {"least_angstrom": 2.34, "mean_angstrom": 2.48}, "Au–Co": {"least_angstrom": 2.61, "mean_angstrom": 2.8}}, "in_the_top_angstrom_of_a_cell_of_the_bare_face": "2 Si and 1 Co", "area_angstrom2": 81.2, "film_principal_strains": [0.0124, -0.0455], "angle_as_laid_between_film_shortest_in_plane_bond_and_face_shortest_repeat_degrees": 25.2, "k_mesh": [4, 2, 1], "crystals": ["CoSi is indexed in P213, with a = 4.376 Å, as DFT relaxed it. It started from the Crystallography Open Database's entry 1010036, which PET-MAD relaxed first."], "structure_relaxed_by_PET_MAD": {"cell_angstrom": [[-6.188, 0.0, 0.0], [0.0, -13.127, 0.0], [0.0, 0.0, 27.932]], "elements": ["Si", "Si", "Si", "Co", "Co", "Co", "Si", "Si", "Si", "Co", "Co", "Co", "Co", "Co", "Co", "Co", "Co", "Co", "Si", "Si", "Si", "Si", "Si", "Si", "Si", "Si", "Si", "Co", "Co", "Co", "Si", "Si", "Si", "Co", "Co", "Co", "Co", "Co", "Co", "Co", "Co", "Co", "Si", "Si", "Si", "Si", "Si", "Si", "Si", "Si", "Si", "Co", "Co", "Co", "Si", "Si", "Si", "Co", "Co", "Co", "Co", "Co", "Co", "Co", "Co", "Co", "Si", "Si", "Si", "Si", "Si", "Si", "Au", "Au", "Au", "Au", "Au", "Au", "Au", "Au", "Au", "Au", "Au", "Au", "Au", "Au", "Au", "Au", "Au", "Au", "Au", "Au", "Au", "Au", "Au", "Au", "Au", "Au", "Au", "Au", "Au", "Au", "Au", "Au", "Au", "Au", "Au", "Au", "Au", "Au", "Au", "Au"], "positions_angstrom": [[-2.959, -6.095, 5.5], [-2.959, -1.719, 5.5], [-2.959, -10.471, 5.5], [-2.418, -8.262, 6.094], [-2.418, -3.887, 6.094], [-2.418, -12.638, 6.094], [-0.535, -7.01, 6.042], [-0.535, -2.634, 6.042], [-0.535, -11.386, 6.042], [-0.067, -4.866, 6.728], [-0.067, -0.49, 6.728], [-0.067, -9.242, 6.728], [-4.607, -7.004, 6.892], [-4.607, -2.628, 6.892], [-4.607, -11.379, 6.892], [-2.205, -6.088, 7.656], [-2.205, -1.712, 7.656], [-2.205, -10.463, 7.656], [-4.101, -4.767, 7.426], [-4.101, -0.392, 7.426], [-4.101, -9.143, 7.426], [-1.541, -8.329, 8.167], [-1.541, -3.953, 8.167], [-1.541, -12.705, 8.167], [-6.16, -6.151, 8.536], [-6.16, -1.776, 8.536], [-6.16, -10.527, 8.536], [-5.522, -8.279, 9.136], [-5.522, -3.904, 9.136], [-5.522, -12.655, 9.136], [-3.682, -6.968, 9.112], [-3.682, -2.592, 9.112], [-3.682, -11.343, 9.112], [-3.094, -4.831, 9.768], [-3.094, -0.456, 9.768], [-3.094, -9.207, 9.768], [-1.541, -7.021, 10.03], [-1.538, -2.644, 10.031], [-1.536, -11.396, 10.024], [-5.294, -6.109, 10.661], [-5.302, -1.706, 10.654], [-5.297, -10.466, 10.66], [-0.959, -4.78, 10.673], [-0.96, -0.401, 10.682], [-0.961, -9.15, 10.683], [-4.659, -8.334, 11.282], [-4.66, -3.96, 11.24], [-4.654, -12.71, 11.261], [-3.1, -6.148, 11.659], [-3.069, -1.763, 11.649], [-3.114, -10.528, 11.615], [-2.442, -8.273, 12.176], [-2.432, -3.9, 12.186], [-2.441, -12.659, 12.178], [-0.548, -6.968, 12.319], [-0.555, -2.555, 12.325], [-0.541, -11.327, 12.272], [-0.009, -4.818, 12.812], [-0.013, -0.416, 12.87], [-0.016, -9.204, 12.88], [-4.61, -7.051, 13.135], [-4.605, -2.647, 13.029], [-4.6, -11.426, 13.107], [-2.179, -6.051, 13.738], [-2.177, -1.693, 13.774], [-2.204, -10.449, 13.64], [-4.103, -4.782, 13.725], [-4.083, -0.462, 13.737], [-4.117, -9.222, 13.838], [-1.624, -8.338, 14.264], [-1.538, -3.934, 14.265], [-1.57, -12.543, 14.267], [-3.282, -4.625, 16.064], [-0.688, -2.938, 16.226], [-4.288, -2.093, 15.666], [-1.957, -7.1, 16.25], [-5.918, -5.65, 15.343], [-3.412, -10.87, 15.921], [-0.425, -10.027, 15.612], [-4.585, -8.07, 15.951], [-2.055, -13.606, 16.318], [-5.573, -12.672, 15.55], [-5.068, -3.751, 18.169], [-2.671, -2.39, 18.284], [-0.087, -1.069, 18.263], [-3.898, -6.37, 18.253], [-1.356, -5.058, 18.222], [-5.152, -10.246, 18.083], [-2.646, -9.025, 18.208], [-0.135, -7.697, 18.237], [-3.941, -12.783, 18.17], [-1.384, -11.545, 18.128], [-3.247, -4.355, 20.382], [-0.772, -3.043, 20.382], [-4.485, -1.73, 20.382], [-2.01, -6.981, 20.382], [-5.722, -5.668, 20.382], [-3.247, -10.919, 20.382], [-0.772, -9.606, 20.382], [-4.485, -8.294, 20.382], [-2.01, -13.544, 20.382], [-5.722, -12.232, 20.382], [-5.104, -3.699, 22.432], [-2.628, -2.386, 22.432], [-0.153, -1.074, 22.432], [-3.866, -6.324, 22.432], [-1.391, -5.012, 22.432], [-5.104, -10.262, 22.432], [-2.628, -8.95, 22.432], [-0.153, -7.637, 22.432], [-3.866, -12.888, 22.432], [-1.391, -11.575, 22.432]]}, "structure_relaxed_by_DFT": {"cell_angstrom": [[-6.188, 0.0, 0.0], [0.0, -13.127, 0.0], [0.0, 0.0, 27.932]], "elements": ["Si", "Si", "Si", "Co", "Co", "Co", "Si", "Si", "Si", "Co", "Co", "Co", "Co", "Co", "Co", "Co", "Co", "Co", "Si", "Si", "Si", "Si", "Si", "Si", "Si", "Si", "Si", "Co", "Co", "Co", "Si", "Si", "Si", "Co", "Co", "Co", "Co", "Co", "Co", "Co", "Co", "Co", "Si", "Si", "Si", "Si", "Si", "Si", "Si", "Si", "Si", "Co", "Co", "Co", "Si", "Si", "Si", "Co", "Co", "Co", "Co", "Co", "Co", "Co", "Co", "Co", "Si", "Si", "Si", "Si", "Si", "Si", "Au", "Au", "Au", "Au", "Au", "Au", "Au", "Au", "Au", "Au", "Au", "Au", "Au", "Au", "Au", "Au", "Au", "Au", "Au", "Au", "Au", "Au", "Au", "Au", "Au", "Au", "Au", "Au", "Au", "Au", "Au", "Au", "Au", "Au", "Au", "Au", "Au", "Au", "Au", "Au"], "positions_angstrom": [[-2.959, -6.095, 5.5], [-2.959, -1.719, 5.5], [-2.959, -10.471, 5.5], [-2.418, -8.262, 6.094], [-2.418, -3.887, 6.094], [-2.418, -12.638, 6.094], [-0.535, -7.01, 6.042], [-0.535, -2.634, 6.042], [-0.535, -11.386, 6.042], [-0.067, -4.866, 6.728], [-0.067, -0.49, 6.728], [-0.067, -9.242, 6.728], [-4.607, -7.004, 6.892], [-4.607, -2.628, 6.892], [-4.607, -11.379, 6.892], [-2.205, -6.088, 7.656], [-2.205, -1.712, 7.656], [-2.205, -10.463, 7.656], [-4.101, -4.767, 7.426], [-4.101, -0.392, 7.426], [-4.101, -9.143, 7.426], [-1.541, -8.329, 8.167], [-1.541, -3.953, 8.167], [-1.541, -12.705, 8.167], [-6.16, -6.151, 8.536], [-6.16, -1.776, 8.536], [-6.16, -10.527, 8.536], [-5.522, -8.279, 9.136], [-5.522, -3.904, 9.136], [-5.522, -12.655, 9.136], [-3.682, -6.968, 9.112], [-3.682, -2.592, 9.112], [-3.682, -11.343, 9.112], [-3.094, -4.831, 9.768], [-3.094, -0.456, 9.768], [-3.094, -9.207, 9.768], [-1.541, -7.016, 10.039], [-1.538, -2.636, 10.042], [-1.538, -11.392, 10.034], [-5.293, -6.11, 10.664], [-5.296, -1.706, 10.654], [-5.292, -10.467, 10.659], [-0.962, -4.777, 10.666], [-0.963, -0.4, 10.679], [-0.962, -9.15, 10.676], [-4.66, -8.331, 11.277], [-4.666, -3.958, 11.239], [-4.655, -12.706, 11.256], [-3.111, -6.152, 11.647], [-3.08, -1.766, 11.646], [-3.111, -10.529, 11.614], [-2.451, -8.279, 12.17], [-2.444, -3.905, 12.178], [-2.449, -12.663, 12.185], [-0.548, -6.966, 12.297], [-0.558, -2.559, 12.305], [-0.537, -11.326, 12.255], [-0.021, -4.819, 12.813], [-0.023, -0.419, 12.868], [-0.008, -9.205, 12.881], [-4.612, -7.06, 13.148], [-4.614, -2.654, 13.045], [-4.598, -11.435, 13.111], [-2.197, -6.058, 13.718], [-2.181, -1.692, 13.769], [-2.192, -10.448, 13.643], [-4.12, -4.787, 13.72], [-4.102, -0.469, 13.725], [-4.109, -9.225, 13.813], [-1.587, -8.33, 14.233], [-1.56, -3.935, 14.24], [-1.555, -12.531, 14.249], [-3.301, -4.614, 16.044], [-0.703, -2.913, 16.169], [-4.29, -2.078, 15.666], [-1.981, -7.092, 16.192], [-5.941, -5.587, 15.36], [-3.461, -10.828, 15.888], [-0.531, -10.02, 15.717], [-4.655, -8.031, 15.888], [-2.068, -13.596, 16.274], [-5.58, -12.649, 15.561], [-5.082, -3.751, 18.087], [-2.672, -2.401, 18.197], [-0.089, -1.059, 18.181], [-3.892, -6.374, 18.18], [-1.354, -5.055, 18.12], [-5.14, -10.226, 18.058], [-2.634, -9.026, 18.1], [-0.14, -7.679, 18.153], [-3.939, -12.78, 18.099], [-1.374, -11.541, 18.047], [-3.243, -4.362, 20.24], [-0.768, -3.05, 20.24], [-4.481, -1.737, 20.24], [-2.006, -6.988, 20.24], [-5.718, -5.675, 20.24], [-3.243, -10.926, 20.24], [-0.768, -9.613, 20.24], [-4.481, -8.3, 20.24], [-2.006, -13.551, 20.24], [-5.718, -12.239, 20.24], [-5.1, -3.706, 22.29], [-2.624, -2.393, 22.29], [-0.149, -1.081, 22.29], [-3.862, -6.331, 22.29], [-1.387, -5.019, 22.29], [-5.1, -10.27, 22.29], [-2.624, -8.957, 22.29], [-0.149, -7.644, 22.29], [-3.862, -12.895, 22.29], [-1.387, -11.582, 22.29]]}, "run_times": ["search of a film's placings with PET-MAD (112 atoms): 104 s on 16 vCPUs (AMD EPYC).", "r²SCAN+rVV10 relaxation of a slab, 5 runs (40 to 112 atoms): 52 to 351 s each on 16 vCPUs (AMD EPYC, Intel Xeon)."]}